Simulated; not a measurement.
{"formula": "Li2S", "space_group": "Fm-3m", "property": "relaxed structure and ground state", "method": {"name": "PBE", "program": "VASP 6.6.1", "in_general": "The crystal is relaxed with density functional theory in VASP, a plane-wave PAW code, using PBE, a GGA functional, with spin. DFT starts from a learned potential's guess (PET-MAD or PET-OMat) where that lies near the starting structure, and from the starting structure too where the guess goes far. A few collinear magnetic orders are tried wherever a moment survives, and the relaxation keeps the starting symmetry unless such an order lowers it. All this is at 0 K, for perfectly ordered crystals, without zero-point energy, spin–orbit coupling, a Hubbard U or long-range dispersion forces. VASP gives the energies, forces and stresses, and our own optimiser moves the atoms and the cell, with the stress corrected for the finite cutoff."}, "structure": {"cell": {"a": 5.709}, "sites": [["Li", "8c", 0.25, 0.25, 0.25], ["S", "4a", 0, 0, 0]], "relaxed_in": "PBE", "starting_structure": "a measured one from the Crystallography Open Database", "before_relaxation": {"space_group": "Fm-3m", "cell": {"a": 5.723}, "sites": [["Li", "8c", 0.25, 0.25, 0.25], ["S", "4a", 0, 0, 0]]}}, "values": {"volume_Å3_per_atom": 15.5, "density_g_per_cm3": 1.64, "formation_energy_eV_per_atom": -1.354, "band_gap_eV": 3.39, "least_direct_gap_eV": 4.23, "magnetic_order": "none"}, "measured": ["Measured at an unlisted temperature: a = 5.723 Å (Solid State Ionics, Proc. Symp. A2 Int. Conf. Adv. Mater. 1991, 325, 1992; COD 1539542). The relaxed volume is 0.7% smaller."], "notes_on_the_results": {"notes": ["Relaxed Li₂S: space group Fm-3m, 3 atoms in the primitive cell, 15.50 Å³ per atom, 1.64 g/cm³", "Neighbours: Li has 4 S at 2.47 Å [LiS₄ tetrahedron]. S has 8 Li at 2.47 Å [SLi₈ cube]. The shortest Li–Li distance is 2.85 Å.", "Formation energy: −1.354 eV per atom, from bcc Li (space group Im-3m) and orthorhombic S₈ (space group Fddd).", "Magnetism: no moments survive from a start with parallel spins.", "Band gap (PBE): 3.39 eV, indirect, from Γ to X. The least direct gap is 4.23 eV, at Γ."]}, "run_times": {"this_calculation": ["VASP, PBE single point, 2 runs (3 atoms): 6 s (432 k-points) and 7 s (5×5×5 k-mesh, spin-polarised, light settings) on 16 vCPUs (AMD EPYC).", "The learned potential PET-OMat, finite-difference Hessian to precondition DFT's relaxation (3 atoms): 8 s on 4 vCPUs (Intel Xeon).", "VASP, PBE relaxation (3 atoms, 5×5×5 k-mesh, 2 steps): 10 s on 16 vCPUs (AMD EPYC).", "VASP, PBE single point with band energies (3 atoms, 6×6×6 k-mesh, bands at 56 k-points): 7 s on 16 vCPUs (Intel Xeon).", "Together these used 8.5 vCPU-minutes."]}}